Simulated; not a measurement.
{"formula": "Ca3AuZn3", "space_group": "C2/m", "property": "orbital make-up of the electronic states", "method": {"name": "r²SCAN, with Löwdin's projections of the states", "program": "our DFT code", "known_error": "In our tests on 61 crystals, our DFT code and VASP agreed within 0.05 eV on a centre and 1 point on a share nine times in ten, but another choice of orbitals often changes a share by 10 to 60% of itself, and typically moves a centre by 0.1 eV, or by 0.3 for an early metal's d and 0.7 for a metal's p."}, "notes": ["Our DFT code projects the states on free atoms' orbitals, made orthogonal by Löwdin's method, and our own script averages over energy, so counts and shares are approximate.", "A shell's centre is the mean energy of the middle 80% of its filled states, over all its element's atoms, and its marks are the means around their 10% and 90% points. Its count includes its share of the bonds, so a formally empty shell has one too.", "In our tests against measurement (in arXiv:1505.05245 and arXiv:2007.11150), r²SCAN put the d states of Zn and Cd 1.6 to 3.2 eV too high.", "Energies are from the Fermi level, and states are counted down to −12 eV, or −17 for Zn 3d. A shell may have gaps between its marks, so its centre is a mean and needn't be a level. Weight in a distant band can pull a mark far out, and the centre too.", "Densities of states are of both spins, and are converged to about 5%, except beside narrow peaks and in dips. Those at the Fermi level are averaged over about 0.1 eV, so beside a steep edge they take in its tail.", "The empty d shell of Ca is projected on for the shares, and not for the counts.", "The d shell of Ca is wide enough to take in part of the neighbours' states, so its weight at the Fermi level can be too high.", "These states are calculated without spin–orbit coupling, which would split Au 5d."], "caution": "Some of these results are doubtful; see the notes after them.", "structure": {"cell": {"a": 10.804, "b": 4.355, "c": 15.101, "beta": 108.64}, "sites": [["Ca", "4i", 0.0365, 0, 0.3863], ["Ca", "4i", 0.1098, 0, 0.9228], ["Ca", "4i", 0.2525, 0, 0.2353], ["Au", "4i", 0.2564, 0, 0.6116], ["Zn", "4i", 0.3672, 0, 0.4626], ["Zn", "4i", 0.405, 0, 0.9229], ["Zn", "4i", 0.4543, 0, 0.7695]], "relaxed_in": "r²SCAN", "starting_structure": "a calculated one from the Alexandria database"}, "values": {"filled_shells": {"Au 5d": {"electrons_per_atom": 9.8, "centre_eV": -4.89, "lower_mark_eV": -6.0, "upper_mark_eV": -4.2}, "Zn 3d": {"electrons_per_atom": 10.0, "centre_eV": -7.41, "lower_mark_eV": -7.7, "upper_mark_eV": -7.1}}, "states_at_the_fermi_level_per_eV_per_atom": 0.65, "mean_states_per_eV_per_atom_in_ranges_from_the_fermi_level": {"−1.5 to 0 eV": 0.44, "−0.3 to 0 eV": 0.62, "0 to 0.3 eV": 0.6, "0 to 1.5 eV": 0.64}, "shares_at_the_fermi_level_percent": {"Ca 3d": 44, "Au 5d": 1, "the rest": 54}, "states_at_the_fermi_level_per_eV_per_atom_of_its_element": {"Ca 3d": 0.67, "Au 5d": 0.049, "Zn 3d": 0.006}}, "ground_state": {"method": "r²SCAN", "program": "our DFT code", "energy_above_hull_meV_per_atom": 51, "magnetic_order": "none"}, "notes_on_the_results": {"notes": ["Within 1.5 eV of the Fermi level the density of states, per eV and atom and averaged over about 0.1 eV, is highest (0.81) at +0.65 eV. Within 1.5 eV of the Fermi level it is lowest (0.30) at −1.15 eV.", "The rest of the states lies in shells that aren't named, such as most elements' outer s, or in no orbital, as between the atoms. At the Fermi level it is so large that the named shells are a poor description. Most metals' empty p shells aren't projected on, so their neighbours' counts and shares take in part of that weight."]}, "run_times": {"this_property": ["Our DFT code, r²SCAN single point with density of states, 2 runs (14 atoms, 9×9×9 k-mesh, 17×17×17 k-mesh for the density of states): 3.1 to 5.3 min each on 16 vCPUs.", "Of these, the runs added for the analysis of the shells (methods run: r²SCAN) used 49 vCPU-minutes.", "Of these, the runs added for the analysis of the Fermi level (methods run: r²SCAN) used 86 vCPU-minutes.", "A calculation may also rest on runs that weren't added for it."]}}